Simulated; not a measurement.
{"material": "amorphous SiO₂/largely crystalline HfO₂ with an oxide layer of 50% Ga and 50% Sr", "family": "dipole layers between amorphous silica and largely crystalline hafnia", "design": {"dopant": "Sr", "codopant": "Ga", "share": 50}, "added_cations_1e14_per_cm2": {"Ga": 3.63, "Sr": 3.63}, "method": "Learned potentials made this structure. NEP89 quenched the two films, and PET-MAD relaxed them, and then, with every mass set to 25 u, melted the middle of the stack at 5000 K, held it at 3200 K for 4.5 ps, cooled it to 1400 K in 9 ps and then to 100 K, and relaxed it. r²SCAN at 500 eV (PAW, Γ point, dipole correction) then relaxed it for up to 12 steps, towards 0.12 eV/Å. Atoms tagged 0 stayed where the potentials put them, and those tagged 2 moved as one body. The undoped stacks' and crystalline oxides' values were calculated beforehand in the DFT code, with the same PAW files. A threshold shift is the vacuum step of a blank, which is the same stack with a layer of HfO₂, less this stack's.", "check_against_measurements": "This method missed its check: for six elements, differences between mean shifts were 0.32 V off, where 0.25 was allowed and predicting no change gives 0.44. That supports a large change's direction, and not its size. The other quantities are unchecked. No measured shift was compared for Ga. Measured with Sr alone, in other stacks: the most negative of five caps of unknown dose (Kirsch et al., Applied Physics Letters, 2008), whose shifts were 0.25 to 0.6 V in size (Sivasubramani et al., VLSI Symposium 2007).", "limits": "There is no silicon channel, gate metal or fixed charge, and the layer was put at the interface by hand. The potentials have no explicit long-range electrostatics. PET-MAD's energies favour large dipoles more than r²SCAN's do, so it probably exaggerates differences between layers. The slab's free faces can set its gap. The melt's height is fixed by an assumed volume for each oxide, which the added thickness mostly repeats.", "note": "This is one small glass. Its step scatters from glass to glass by 0.6 to 1.2 V, depending on the layer, so only the mean of many is a prediction. A state's shares are as the DFT code divides it among the atoms, and another division would give other shares.", "zero_of_the_shifts": "The blank only adds HfO₂ to HfO₂, which should shift nothing, yet its vacuum step lies 0.26 ± 0.05 V from that of the stack with no layer, for an unknown cause. So the zero of these shifts is unsure by about that much, and those from the blank were mostly more negative than the measured ones.", "threshold_shift_of_all_cells_V": {"mean": -0.615, "standard_error": 0.08, "cells": 128, "mean_from_the_stack_with_no_layer": -0.35}, "r2SCAN": {"vacuum_step_hafnia_less_silica_eV": -0.657, "slab_gap_eV": 3.895, "highest_filled_state_shares": {"O": 0.94, "Si": 0.01, "Hf": 0.0, "Sr": 0.03, "Ga": 0.02}, "lowest_empty_state_shares": {"O": 0.57, "Si": 0.06, "Hf": 0.17, "Sr": 0.07, "Ga": 0.13}, "threshold_shift_V": -0.887, "largest_force_left_eV_per_angstrom": 0.094, "dopants": {"Ga": {"effective_coordination_number": 3.91, "oxygen_bond_angstrom": 1.854, "share_of_its_oxygens_on_Si": 0.38, "share_of_its_oxygens_on_Hf": 0.46}, "Sr": {"effective_coordination_number": 5.34, "oxygen_bond_angstrom": 2.514, "share_of_its_oxygens_on_Si": 0.63, "share_of_its_oxygens_on_Hf": 0.42}}, "Si_O_Si_bridges": 42, "oxygens_on_one_Si": 12, "O_O_bonds": 0}, "structure_from_the_learned_potentials": {"cell_angstrom": [10.5, 10.5, 29.0], "elements": "O Si Si Si O O O Si O O O O O O O Si O O Si Si O O Si O O Si O O Si O Si O Si O Si O O O Si O O O O O Si Si O O O Si O O O O Si O O Si O O O O O Si O Si O Si Si Si O O O O O Hf O Hf O O Hf Hf Hf Hf Hf O O O Hf O O O O Hf O Hf O O O O O O O O O O O O O Hf O Hf Hf O Hf Hf O O O O Hf Hf O O O Hf O O Hf O Hf Hf Hf O O O Hf O O O O Hf O O Sr O O O O Sr Ga O Ga Ga O O Sr O O O Ga Sr", "tags": "111010100110101011000100100011101000011111101111011010101000010100111010111121111111212121222221221212221222122122211111211122211122221122122121111111111111111111", "positions_angstrom": [[10.199, 7.329, 11.08], [7.162, 9.851, 10.458], [1.852, 5.002, 10.897], [6.634, 8.382, 7.565], [5.885, 2.01, 13.361], [3.826, 2.789, 8.88], [8.752, 10.257, 10.44], [9.465, 2.589, 8.332], [0.504, 2.255, 7.868], [6.344, 8.915, 15.283], [0.7, 5.275, 9.819], [0.215, 10.23, 7.826], [6.82, 8.727, 11.582], [9.564, 5.928, 6.145], [6.431, 0.801, 10.935], [0.152, 10.073, 6.19], [5.875, 7.031, 13.548], [6.856, 3.524, 11.217], [8.408, 1.641, 5.896], [4.251, 2.934, 7.34], [5.741, 6.997, 7.566], [3.143, 7.813, 14.178], [5.97, 5.375, 7.487], [7.142, 5.053, 6.424], [6.242, 6.144, 11.164], [5.689, 0.572, 6.158], [8.088, 7.968, 7.021], [10.138, 7.206, 8.455], [9.825, 0.956, 10.762], [1.758, 8.531, 12.081], [7.056, 4.977, 10.415], [8.391, 1.663, 7.53], [3.569, 3.441, 10.317], [6.766, 9.087, 9.007], [2.854, 0.858, 6.203], [1.548, 0.157, 5.531], [4.211, 0.313, 5.488], [0.894, 0.71, 10.044], [9.95, 6.34, 9.838], [1.629, 4.067, 15.77], [3.43, 5.077, 10.337], [1.773, 1.502, 16.176], [2.034, 3.327, 11.009], [4.683, 4.481, 7.04], [6.298, 7.303, 15.108], [3.259, 8.604, 12.806], [4.304, 7.928, 11.717], [9.319, 2.271, 9.909], [3.076, 2.492, 6.278], [5.308, 2.433, 14.877], [1.582, 5.862, 12.238], [6.43, 4.784, 8.923], [8.579, 5.517, 10.174], [9.149, 4.119, 7.936], [5.836, 7.48, 12.0], [2.651, 0.53, 7.814], [3.615, 10.133, 13.135], [9.586, 7.378, 6.922], [9.504, 0.503, 5.497], [8.792, 3.213, 5.497], [6.974, 1.133, 5.307], [4.44, 2.556, 11.345], [6.045, 9.573, 6.652], [6.009, 2.187, 11.734], [5.433, 1.809, 7.194], [8.686, 4.574, 6.442], [10.182, 1.194, 12.284], [2.634, 2.852, 16.105], [0.684, 7.328, 12.379], [1.196, 0.878, 8.447], [3.676, 2.942, 14.809], [10.424, 8.464, 6.025], [0.98, 6.689, 16.153], [4.872, 2.664, 19.864], [10.329, 0.147, 18.034], [8.53, 6.789, 18.282], [10.245, 1.29, 21.878], [3.294, 4.089, 19.46], [4.937, 7.925, 19.982], [8.531, 5.268, 19.788], [5.114, 1.327, 18.182], [10.215, 4.05, 19.551], [10.255, 9.341, 19.617], [6.723, 9.245, 19.591], [6.745, 5.07, 23.266], [1.501, 5.177, 19.714], [4.997, 9.022, 23.631], [5.061, 10.47, 19.77], [4.997, 7.654, 22.16], [5.1, 5.197, 19.55], [3.241, 3.819, 21.681], [6.745, 6.537, 21.872], [10.249, 3.819, 21.684], [10.245, 5.068, 23.269], [3.243, 1.29, 21.875], [8.558, 1.357, 18.227], [4.992, 3.772, 23.631], [1.498, 9.018, 23.632], [3.239, 8.046, 17.97], [10.244, 6.538, 21.876], [6.814, 2.548, 18.114], [1.497, 3.771, 23.643], [1.494, 0.961, 23.693], [8.495, 0.964, 23.692], [9.182, 4.016, 15.507], [8.492, 6.216, 23.69], [6.752, 3.817, 21.683], [4.996, 0.962, 23.685], [10.194, 5.367, 17.899], [4.996, 2.403, 22.16], [6.753, 9.066, 21.677], [1.432, 1.311, 18.343], [1.495, 7.653, 22.158], [1.494, 6.215, 23.69], [8.496, 7.655, 22.158], [1.535, 6.696, 18.331], [5.154, 1.295, 16.02], [1.648, 7.908, 20.041], [8.531, 2.706, 20.014], [1.516, 10.434, 19.87], [10.245, 10.315, 23.264], [3.277, 9.348, 19.589], [3.226, 5.504, 17.879], [10.234, 2.647, 18.065], [3.247, 6.539, 21.876], [6.748, 10.318, 23.262], [10.247, 9.067, 21.676], [8.462, 10.448, 19.721], [6.853, 4.048, 19.489], [8.458, 7.938, 20.022], [1.494, 2.406, 22.167], [8.497, 2.407, 22.165], [3.244, 10.314, 23.262], [8.5, 3.773, 23.642], [6.692, 10.426, 17.879], [10.339, 7.82, 18.368], [3.244, 5.067, 23.267], [6.749, 1.289, 21.873], [8.886, 8.35, 16.479], [4.997, 6.215, 23.693], [8.499, 9.021, 23.634], [4.909, 6.733, 18.174], [3.244, 9.066, 21.676], [6.064, 3.776, 15.292], [3.206, 9.762, 15.659], [1.614, 2.664, 19.911], [8.365, 0.859, 16.235], [5.119, 6.742, 16.124], [7.135, 5.194, 17.724], [2.149, 1.054, 12.162], [7.611, 9.686, 16.306], [10.366, 7.315, 13.727], [0.066, 5.013, 16.093], [10.451, 8.178, 15.397], [7.599, 6.39, 15.354], [0.773, 9.74, 15.131], [3.286, 5.711, 14.944], [6.725, 7.785, 18.15], [3.304, 2.894, 17.642], [3.263, 0.292, 18.049], [7.502, 4.658, 15.926], [10.132, 1.358, 14.844]]}, "structure_after_r2SCAN": {"cell_angstrom": [10.5, 10.5, 29.0], "elements": "O Si Si Si O O O Si O O O O O O O Si O O Si Si O O Si O O Si O O Si O Si O Si O Si O O O Si O O O O O Si Si O O O Si O O O O Si O O Si O O O O O Si O Si O Si Si Si O O O O O Hf O Hf O O Hf Hf Hf Hf Hf O O O Hf O O O O Hf O Hf O O O O O O O O O O O O O Hf O Hf Hf O Hf Hf O O O O Hf Hf O O O Hf O O Hf O Hf Hf Hf O O O Hf O O O O Hf O O Sr O O O O Sr Ga O Ga Ga O O Sr O O O Ga Sr", "tags": "111010100110101011000100100011101000011111101111011010101000010100111010111121111111212121222221221212221222122122211111211122211122221122122121111111111111111111", "positions_angstrom": [[10.45, 7.365, 11.026], [7.333, 9.884, 10.352], [2.054, 5.004, 10.854], [6.634, 8.382, 7.565], [6.409, 2.017, 13.162], [3.826, 2.789, 8.88], [8.917, 10.266, 10.298], [9.465, 2.589, 8.332], [0.504, 2.255, 7.868], [7.167, 9.167, 14.905], [0.871, 5.27, 9.795], [0.215, 10.23, 7.826], [7.136, 8.758, 11.498], [9.564, 5.928, 6.145], [6.615, 0.827, 10.74], [0.152, 10.073, 6.19], [6.23, 7.192, 13.414], [7.153, 3.518, 11.07], [8.408, 1.641, 5.896], [4.251, 2.934, 7.34], [5.741, 6.997, 7.566], [3.598, 8.095, 13.96], [5.97, 5.375, 7.487], [7.142, 5.053, 6.424], [6.493, 6.119, 11.124], [5.689, 0.572, 6.158], [8.088, 7.968, 7.021], [10.138, 7.206, 8.455], [9.887, 1.007, 10.738], [2.135, 8.618, 11.827], [7.25, 4.965, 10.32], [8.391, 1.663, 7.53], [3.725, 3.419, 10.342], [6.766, 9.087, 9.007], [2.854, 0.858, 6.203], [1.548, 0.157, 5.531], [4.211, 0.313, 5.488], [0.943, 0.75, 10.044], [10.126, 6.341, 9.825], [2.476, 4.428, 15.447], [3.6, 5.055, 10.254], [2.63, 1.835, 15.803], [2.227, 3.342, 11.112], [4.683, 4.481, 7.04], [7.049, 7.558, 14.79], [3.674, 8.723, 12.506], [4.629, 7.875, 11.478], [9.356, 2.315, 9.907], [3.076, 2.492, 6.278], [6.138, 2.665, 14.649], [1.884, 5.962, 12.138], [6.43, 4.784, 8.923], [8.756, 5.529, 10.113], [9.149, 4.119, 7.936], [6.159, 7.515, 11.839], [2.651, 0.53, 7.814], [4.113, 10.253, 12.642], [9.586, 7.378, 6.922], [9.504, 0.503, 5.497], [8.792, 3.213, 5.497], [6.974, 1.133, 5.307], [4.735, 2.641, 11.296], [6.045, 9.573, 6.652], [6.295, 2.205, 11.564], [5.433, 1.809, 7.194], [8.686, 4.574, 6.442], [10.18, 1.256, 12.263], [3.46, 3.208, 15.812], [1.057, 7.433, 12.218], [1.196, 0.878, 8.447], [4.612, 3.385, 14.651], [10.424, 8.464, 6.025], [1.853, 7.118, 15.868], [5.74, 2.959, 19.535], [11.237, 0.442, 17.688], [9.449, 7.073, 17.981], [11.158, 1.607, 21.541], [4.174, 4.395, 19.152], [5.82, 8.228, 19.661], [9.438, 5.571, 19.476], [5.992, 1.588, 17.908], [11.126, 4.351, 19.209], [11.149, 9.658, 19.288], [7.612, 9.506, 19.26], [7.658, 5.386, 22.929], [2.379, 5.497, 19.405], [5.91, 9.338, 23.294], [5.948, 10.756, 19.476], [5.91, 7.97, 21.823], [6.033, 5.472, 19.182], [4.154, 4.135, 21.343], [7.658, 6.853, 21.535], [11.162, 4.135, 21.346], [11.158, 5.384, 22.932], [4.156, 1.606, 21.538], [9.458, 1.641, 17.915], [5.906, 4.088, 23.294], [2.411, 9.334, 23.295], [4.108, 8.363, 17.642], [11.157, 6.854, 21.539], [7.695, 2.791, 17.816], [2.41, 4.088, 23.306], [2.408, 1.277, 23.356], [9.408, 1.281, 23.355], [10.126, 4.425, 15.093], [9.405, 6.532, 23.353], [7.665, 4.133, 21.346], [5.909, 1.279, 23.348], [11.114, 5.672, 17.557], [5.909, 2.72, 21.822], [7.666, 9.383, 21.34], [2.332, 1.63, 18.021], [2.408, 7.969, 21.821], [2.407, 6.531, 23.353], [9.409, 7.971, 21.821], [2.423, 7.012, 18.009], [5.93, 1.54, 15.786], [2.546, 8.229, 19.707], [9.449, 3.005, 19.667], [2.404, 10.764, 19.549], [11.158, 10.631, 22.926], [4.151, 9.665, 19.266], [4.101, 5.803, 17.584], [11.114, 2.944, 17.7], [4.16, 6.855, 21.539], [7.661, 10.634, 22.925], [11.16, 9.384, 21.339], [9.338, 10.742, 19.374], [7.778, 4.338, 19.132], [9.364, 8.249, 19.696], [2.408, 2.722, 21.83], [9.41, 2.724, 21.828], [4.158, 10.631, 22.925], [9.414, 4.089, 23.305], [7.51, 10.638, 17.541], [11.226, 8.14, 18.047], [4.157, 5.383, 22.93], [7.662, 1.605, 21.536], [9.711, 8.63, 16.175], [5.91, 6.531, 23.356], [9.412, 9.338, 23.296], [5.752, 7.051, 17.905], [4.158, 9.383, 21.338], [7.166, 3.843, 14.895], [4.025, 10.12, 15.274], [2.481, 2.979, 19.592], [9.178, 1.119, 15.944], [5.976, 7.01, 15.899], [8.175, 5.416, 17.333], [2.084, 0.736, 12.258], [8.416, 9.943, 15.972], [10.874, 7.552, 13.624], [0.96, 5.46, 15.718], [11.271, 8.611, 15.09], [8.35, 6.645, 14.818], [1.496, 10.181, 14.548], [4.172, 6.031, 14.653], [7.616, 8.002, 17.856], [4.055, 3.199, 17.372], [4.134, 0.583, 17.719], [8.418, 4.973, 15.522], [10.795, 1.996, 14.645]]}, "run_times": ["melt and quench of 2 cells with the learned potential PET-MAD, 64 runs (162 atoms): 2,303 to 5,479 s each on 4 vCPUs (AMD EPYC, Intel Xeon).", "r²SCAN relaxation, 128 runs (162 atoms): 106 to 926 s each on 16 vCPUs (AMD EPYC, Intel Xeon).", "HSE06 single point, 4 runs (162 atoms): 407 to 569 s each on 16 vCPUs (AMD EPYC)."]}